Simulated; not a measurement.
{"formula": "AuTe2Cl", "space_group": "Cmcm", "property": "surface energy and work function", "of": {"face": "(0 1 0)", "termination": "Cl, with 2 Te at 0.63 Å beneath it as cut"}, "method": {"name": "r²SCAN+rVV10 on a slab", "program": "dft", "known_error": "In our r²SCAN tests, work functions were 0.2 eV too low on average and up to 0.7 (37 faces of 16 crystals), and five elements' mean surface energies within 21% of measurement; compounds' are untested."}, "notes": ["The surface stress is rough: in our test on one face of a metal, it went from 0.8 to 1.9 N/m with the mesh and the thickness.", "Layers, chains or molecules can stay where the learned potential left them, with forces under the limit, so the outer atoms' moves are unsure.", "The cut breaks no bond between nearest neighbours.", "The slab is bare and stoichiometric. A learned potential (PET-OMat) chose its cut and starting positions, from which r²SCAN+rVV10 relaxed it, with its middle held. A reconstruction may have been missed, and no other thickness was tried.", "The values leave out spin–orbit coupling."], "caution": "Some of these results are doubtful; see the notes after them.", "structure": {"cell": {"a": 4.046, "b": 11.982, "c": 8.803}, "sites": [["Au", "4c", 0, 0.088, 0.25], ["Te", "8f", 0, 0.3898, 0.551], ["Cl", "4c", 0, 0.8373, 0.25]], "relaxed_in": "r²SCAN+rVV10", "starting_structure": "a measured one from the Crystallography Open Database", "slab": {"atoms": 24, "thickness_A": 18.0, "surface_cell": {"a": 4.05, "b": 8.8, "gamma": 90.0}}}, "values": {"surface_energy_J_per_m2": 0.34, "cleavage_energy_meV_per_A2": 42.7, "work_function_eV": 5.03, "tensile_surface_stress_averaged_over_directions_N_per_m": 0.4, "outer_atoms_move_out_from_slab_middle_A": {"Cl": -0.16}}, "ground_state": {"method": "r²SCAN+rVV10", "program": "dft", "energy_above_hull_meV_per_atom": 0, "magnetic_order": "none"}, "notes_on_the_results": {"notes": ["Relaxed in a learned potential, the crystal itself gains a little by distorting, which may have lowered this surface energy by up to 0.02 J/m².", "Another cut of this face gives 0.48 J/m².", "The remaining notes are on the crystal's structure and ground state.", "Learned potentials relaxed some other structures of this formula and put them higher, and DFT didn't calculate them, so one may still be lower."]}, "run_times": {"this_property": ["The learned potential PET-OMat, first guess at the structure, which DFT may not use (8 atoms): 9 s on 4 vCPUs (AMD EPYC).", "The learned potential PET-OMat, screening and relaxations of candidate slabs, 3 runs (at most 112 atoms): from 34 s (1 face) to 3.2 min (14 faces) on 16 vCPUs (Intel Xeon), summing to 4.5 min.", "r²SCAN+rVV10 relaxation in a fixed cell, 4 runs (cell with vacuum): from 34 s (16 atoms, 81 k-points, 7 steps) to 70 s (24 atoms, 36 k-points, 7 steps) on 16 vCPUs (AMD EPYC), summing to 3.2 min.", "r²SCAN+rVV10 single point, 7 runs: from 20 s (8 atoms, 1,568 k-points) to 65 s (24 atoms, 70 k-points, cell with vacuum) on 16 vCPUs (AMD EPYC), summing to 4.1 min.", "Together these used 3.2 vCPU-hours.", "These runs were for 4 cuts of its faces together."]}}